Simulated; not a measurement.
{"formula": "LiGa(NH2)4", "space_group": "P2_1/c", "property": "band gap under pressure", "method": {"name": "r²SCAN+rVV10, from cells of slightly less and more volume with the shape and atoms relaxed, at 0 K", "program": "dft", "known_error": "In our tests of r²SCAN on nine mostly stiff crystals without moments, the gap's dE/d ln V was on average 1.0 eV from the measured one and its dE/dP 7 meV per GPa, though a soft crystal's error per GPa can be many times that."}, "notes": ["Its molecules, chains or layers are only weakly bound to one another, so the modulus, and any slope per GPa, is rough.", "The remaining notes are on the crystal's structure and ground state.", "The gap in r²SCAN+rVV10 is typically 20 to 30% too narrow, by our tests."], "structure": {"cell": {"a": 5.716, "b": 12.02, "c": 8.6, "beta": 128.2}, "sites": [["Li", "4e", 0.139, 0.1776, 0.0047], ["Ga", "4e", 0.3417, 0.6612, 0.9752], ["N", "4e", 0.0096, 0.5845, 0.744], ["N", "4e", 0.1815, 0.6941, 0.453], ["N", "4e", 0.3352, 0.1671, 0.5393], ["N", "4e", 0.4967, 0.6043, 0.2314], ["H", "4e", 0.0277, 0.6792, 0.305], ["H", "4e", 0.0682, 0.5116, 0.7163], ["H", "4e", 0.1454, 0.0629, 0.739], ["H", "4e", 0.2146, 0.0954, 0.4885], ["H", "4e", 0.3351, 0.6325, 0.5041], ["H", "4e", 0.3411, 0.6179, 0.2515], ["H", "4e", 0.4787, 0.0203, 0.2632], ["H", "4e", 0.428, 0.1707, 0.6854]], "relaxed_in": "r²SCAN+rVV10", "starting_structure": "a calculated one from the Materials Project"}, "values": {"gap_slope_with_pressure_meV_per_GPa": 137, "gap_slope_with_log_volume_eV": -2.52, "least_direct_gap_slope_with_log_volume_eV": -2.52, "hydrostatic_bulk_modulus_GPa": 18.4}, "ground_state": {"method": "r²SCAN+rVV10", "program": "dft", "energy_above_hull_meV_per_atom": 0, "band_gap_eV": 3.69, "magnetic_order": "none"}, "notes_on_the_results": {"notes": ["With 2% less and more volume (steps of 0.02 in ln V), and the shape and atoms relaxed, the pressure changes by +0.39 and −0.34 GPa, which is a bulk modulus of 18.4 GPa. Each 1% of volume changes a by 0.37%, b by 0.44% and c by 0.19%, and the angles too.", "The r²SCAN+rVV10 gap changes by +52 meV when squeezed and by −49 meV when stretched, so dE/d ln V is −2.52 eV and dE/dP is 136.8 meV per GPa.", "The gap stays direct, so the least direct gap has nearly the same slope."]}, "run_times": {"this_property": ["r²SCAN+rVV10 relaxation in a fixed cell, 9 runs (56 atoms, 80 k-points): from 13 s (1 step) to 78 s (5 steps) on 16 vCPUs, summing to 7.0 min.", "r²SCAN+rVV10 single point with band energies, 3 runs (56 atoms, 24 k-points): from 11 s to 16 s (both of those: bands at 28 k-points) on 16 vCPUs (Intel Xeon), summing to 42 s.", "Together these used 2.1 vCPU-hours."]}}